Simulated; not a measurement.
{"formula": "Sr2GaBr", "space_group": "P2_1/m", "property": "Bader charges", "method": {"name": "r²SCAN+rVV10, with Bader's analysis of the density", "program": "our DFT code", "known_error": "In our tests on over 100 crystals, our DFT code's and VASP's mean charges of an element differed by 0.01 e in the median, and by about 0.3 e at most, in perchlorates, where our DFT code's match a calculation with all the electrons."}, "notes": ["Sites are numbered by element in the order of the structure's list, and are given only where an element's atoms differ by 0.05 e or more.", "A Bader charge is not an oxidation state: in a salt it's usually smaller, and in an alloy it also counts how the atoms share the space.", "Our own script averages the atoms' charges, and gives any maximum of the density on a bond between two like atoms of a non-metal or metalloid to those atoms.", "Electrons between the atoms, as in an electride, count as an atom's unless the density has a maximum there."], "caution": "The crystal's structure or ground state is in some doubt; see the notes after the results.", "values": {"mean_charges_e": {"Sr": 1.32, "Ga": -1.7, "Br": -0.93}, "charges_of_unlike_sites_e": {"Sr1": 1.27, "Sr2": 1.36}, "mean_basin_volumes_Å3": {"Sr": 22.5, "Ga": 40.3, "Br": 40.6}}, "structure": {"cell": {"a": 6.324, "b": 4.451, "c": 9.137, "beta": 101.77}, "sites": [["Sr", "2e", 0.1705, 0.25, 0.1503], ["Sr", "2e", 0.312, 0.25, 0.6997], ["Ga", "2e", 0.6281, 0.25, 0.042], ["Br", "2e", 0.7753, 0.25, 0.5792]], "relaxed_in": "r²SCAN+rVV10", "starting_structure": "a calculated one from the Alexandria database"}, "ground_state": {"method": "r²SCAN+rVV10", "program": "our DFT code", "energy_above_hull_meV_per_atom": 1, "magnetic_order": "none"}, "notes_on_the_results": {"notes": ["The remaining notes are on the crystal's structure and ground state.", "The ground state's bands, in r²SCAN+rVV10, touch or overlap only slightly, and that functional can close a real gap."]}, "run_times": {"this_property": ["Our DFT code, r²SCAN+rVV10 single point with Bader charges (8 atoms, 336 k-points): 9 s on 16 vCPUs (AMD EPYC)."]}}